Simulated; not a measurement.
{"molecule": "MoF(OH)", "what": "The cross section and rate for the ionisation of fluoro(hydroxo)molybdenum by electrons, with its polarisability, in the gas", "formula": "HFMoO", "ligands": {"OH": "hydroxo"}, "about": "Each species is calculated as one molecule in vacuum, in its lowest form found. Molecules are chosen to fill series, and some have never been made.", "series": ["The ions of MF(OH), in the gas", "The ions of Mo(OH)X, in the gas", "The ions of MoFX, in the gas", "The ions of MoFₙ(OH), in the gas", "The ions of MoF₂₋ₙ(OH)ₙ, in the gas"], "method": {"structure": "The lowest form found of the neutral, a quintet, from starts that the learned potential OrbMol-v2 proposed. It was relaxed in ωB97X-D3(BJ), in PySCF.", "cross_section": "The binary-encounter-Bethe (BEB) model of Kim and Rudd (Phys. Rev. A 50, 3954), a formula with no fitted constant, on the binding and kinetic energies of Hartree–Fock orbitals from PySCF 2.15.1. Those are in def2-TZVP. The level with the largest share (86%) of the orbital that ωB97X-D3(BJ)'s ion lacks is moved to ωB97M-V's vertical ionisation energy, as is any that lies above that, and the others keep Hartree–Fock's energies, which are often too deep. The rates depend strongly on those levels, so they're rougher than the peak. It's the total over all the ions that a collision gives, but leaves out excitation followed by autoionisation. Orbitals of like energies are listed together. Atoms beyond Ne have that basis uncontracted, and SBKJC core potentials, after Huo and Kim (Chem. Phys. Lett. 319, 576). Ionisation from those cores is left out.", "on_G₀W₀'s_levels": "The same sum, on ωB97X-D3(BJ)'s orbitals in that basis, with their binding energies from PySCF's G₀W₀ (density-fitted, by analytic continuation), and with no level moved. Each estimates a band of the photoelectron spectrum, without spin–orbit coupling, though beyond about 20 eV a real band often breaks up into satellites. Levels that DFT puts deeper than 40 eV only keep DFT's energies, and are marked so. A level's make-up is Löwdin's, in the free atoms' orbitals. Each spin has levels of its own, which only roughly stand for the ion's multiplets.", "dipole_and_polarisability": "ωB97M-V without its VV10 term, in PySCF, with all electrons in x2c-TZVPPall and diffuse functions. The polarisability is the electronic part alone, from the dipole in small static fields."}, "checks_against_measurements": ["On 1 measured peak cross section of a transition metal's compound, BEB on Hartree–Fock's levels is off by 0.30 Å² (2.0%), but that is too few to judge. BEB on G₀W₀'s levels is off by 9.7%.", "The rates, and the cross sections away from the peak, aren't checked.", "On 23 measured first photoelectron bands of transition metals' compounds (mostly closed shells), G₀W₀ is off by a mean of 0.25 eV (2.6%) and at most 0.7 eV, which passes the limit of 5% that was set beforehand. Their deeper levels aren't checked.", "On 16 measured polarisabilities (of hydrides, halides, three metallocenes and OsO4), ωB97M-V is off by a mean of 0.31 Å³ (3.6%), which passes the limit of 6% that was set beforehand, as do its trends. It had no case like this one, so this counts as unchecked."], "vertical_ionisation_energy_eV": {"ωB97M-V": 8.25, "PBE0-D3(BJ)": 8.36, "r²SCAN-D4": 8.34, "B2GP-PLYP-D3(BJ)": 8.3, "CCSD(T)": 8.39}, "Hartree–Fock_orbitals_[binding_eV,kinetic_eV,electrons]": [[9.0, 32.7, 1, "moved to the ionisation energy"], [10.7, 67.6, 1], [11.6, 56.8, 2], [13.7, 56.7, 2], [14.0, 60.7, 1], [14.4, 61.9, 1], [15.9, 79.0, 2], [16.2, 76.0, 1], [16.6, 78.4, 2], [17.0, 74.6, 1], [18.3, 55.3, 2], [35.0, 74.6, 2], [40.3, 105.6, 2], [46.7, 51.5, 1], [48.0, 51.4, 1], [49.1, 50.6, 1], [54.3, 49.8, 3], [79.9, 33.2, 1], [84.9, 32.5, 1], [559.0, 794.4, 2], [713.5, 1013.4, 2]], "BEB_cross_section_Å²": {"10 eV": 0.184, "12 eV": 0.454, "15 eV": 1.09, "20 eV": 2.5, "30 eV": 4.68, "50 eV": 6.58, "70 eV": 7.25, "100 eV": 7.39, "200 eV": 6.34, "500 eV": 3.99, "1000 eV": 2.49}, "its_peak": {"eV": 91, "Å²": 7.41}, "BEB_rate_coefficient_for_Maxwellian_electrons_m³_per_s": {"kT = 2 eV": {"value": 2.5e-16, "with_the_methods'_highest_and_lowest_ionisation_energies": [2.4e-16, 2.5e-16]}, "kT = 3 eV": {"value": 1.7e-15, "with_the_methods'_highest_and_lowest_ionisation_energies": [1.6e-15, 1.7e-15]}, "kT = 5 eV": {"value": 9.7e-15, "with_the_methods'_highest_and_lowest_ionisation_energies": [9.5e-15, 9.7e-15]}, "kT = 10 eV": {"value": 4.8e-14, "with_the_methods'_highest_and_lowest_ionisation_energies": [4.8e-14, 4.8e-14]}}, "on_G₀W₀'s_levels": {"G₀W₀_levels_[binding_eV,kinetic_eV,electrons,make-up]": [[8.4, 37.4, 1, "42% Mo 4d, 39% Mo 5s"], [8.6, 62.4, 1, "72% Mo 4d"], [9.6, 55.2, 2, "90% Mo 4d"], [12.2, 61.1, 1, "86% O 2p"], [12.4, 60.6, 2, "80% O 2p"], [12.9, 63.9, 1, "69% O 2p"], [13.9, 78.3, 2, "88% F 2p"], [14.4, 76.1, 2, "80% F 2p"], [14.8, 79.1, 2, "76% F 2p"], [16.9, 56.0, 2, "66% O 2p"], [30.4, 75.4, 2, "74% O 2s"], [34.7, 107.5, 2, "91% F 2s"], [43.4, 51.0, 1, "100% Mo 4p", "DFT's"], [44.6, 50.3, 2, "97% Mo 4p", "DFT's"], [47.1, 50.0, 3, "98% Mo 4p", "DFT's"], [71.5, 33.2, 1, "99% Mo 4s", "DFT's"], [73.9, 33.0, 1, "99% Mo 4s", "DFT's"], [523.0, 793.9, 2, "100% O 1s", "DFT's"], [672.4, 1012.9, 2, "100% F 1s", "DFT's"]], "BEB_cross_section_Å²": {"10 eV": 0.271, "12 eV": 0.782, "15 eV": 1.78, "20 eV": 3.63, "30 eV": 6.08, "50 eV": 8.18, "70 eV": 8.85, "100 eV": 8.9, "200 eV": 7.5, "500 eV": 4.65, "1000 eV": 2.88}, "its_peak": {"eV": 86, "Å²": 8.96}, "BEB_rate_coefficient_for_Maxwellian_electrons_m³_per_s": {"kT = 2 eV": 4e-16, "kT = 3 eV": 2.6e-15, "kT = 5 eV": 1.4e-14, "kT = 10 eV": 6.5e-14}, "agreement": "Its first level, at 8.36 eV, is 1% above ωB97M-V's vertical ionisation energy without its spin–orbit shift. Its peak is 21% above that on Hartree–Fock's levels, and its rate at kT = 3 eV is 55% above theirs."}, "in_ωB97M-V": {"dipole_moment_D": 2.12, "mean_polarisability_Å³": 7.54}, "atoms_in_ωB97X-D3(BJ)_Å": "Mo 0.000 0.000 0.000; F -1.379 1.268 0.271; O 1.537 -0.576 0.948; H 1.523 -1.191 1.686", "run_times": ["ωB97X-D3(BJ) relaxations of a neutral species, with its vibrations, and its single points in four functionals and with spin–orbit coupling, and its ions at that structure, its Hartree–Fock orbitals and its dipole in small fields, in PySCF (4 atoms): 536 s on 4 vCPUs (AMD EPYC).", "ωB97X-D3(BJ) single points of a neutral and its cation, with the neutral's Hartree–Fock orbitals and G0W0 levels, in PySCF (4 atoms): 19 s on 4 vCPUs (Intel Xeon)."]}